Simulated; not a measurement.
{"property": "how strain changes a hop's barrier", "host": "fluorite-type CaF2", "formula": "CaF2", "defect": "an interstitial Cu", "symbol": "Cu_i", "method": "Plane-wave PAW DFT, in a supercell of 120 sites with one k-point away from Γ, Gaussian smearing of 0.01 eV and no symmetry, at 0 K and without vibrations, dispersion or spin–orbit coupling. The starts are the lowest form and the highest saddle of the lowest path for long-range travel that a search with elastic bands had found in r²SCAN, without strain and with an older build. r²SCAN relaxed the atoms to 0.005 eV/Å without strain, and to 0.01 at each strain of the series. The saddle, to twice those forces, came from a minimum-mode search that tested its curvature and order once but not its ends, and was mostly followed by relaxations across that mode and our own Newton steps along it. HSE06 and PBEsol each moved the atoms again, without strain. Each method has its own lattice and elastic constants, and its cutoff's middle is 570 eV in r²SCAN, 510 eV in HSE06 and 510 eV in PBEsol. Each relaxed cell was searched for lower electronic states. A strained one starts from the unstrained structure and magnetic order, so another form may come lower under strain. Dipoles come from the stress less the perfect supercell's, averaged over the defect's own symmetry. Charged formation energies have Kumagai and Oba's correction, with r²SCAN's static permittivity and its slope in the strain. Their dipoles take the band edge's own slope, in place of the program's estimated offset. A barrier is a plain difference of energies.", "known_error": "This kind missed its check against measurements. The main methods missed five measured migration volumes, all small, by 93% of their mean size on average. Only one was in a host with a gap, germanium, where r²SCAN has the right sign but over twice the size. No saddle's anisotropy was checked. A migration volume can depend on the supercell's size, mostly in oxides and Ge. In r²SCAN a larger supercell changed 13 of 77 migration volumes by over 10% and 0.5 Å³, with a median of 19% among those. Ten of them were among the 32 in oxides, and two among the five in Ge.", "definitions": "Strain and stress are positive in tension. The conventional cell's a lies along x and its b in the plane of x and y, and tensors are listed as xx, yy, zz, yz, xz and xy. The elastic dipole is minus the formation energy's slope in the strain, with the atoms' chemical potentials fixed. The relaxation volume is that energy's slope in the pressure, where 1 Å³ is 6.24 meV/GPa. It's the crystal's change of volume at a fixed number of sites. An atom's listed neighbours are only its nearest, and may leave out bonds that are over about a tenth longer. A charged defect's values depend on where its electrons go, and have the Fermi level tied to the valence band's top unless they name the conduction band. Where a strain splits either edge, dipoles and slopes take its mean. The barrier is the saddle's energy over the lowest form's, which needn't lie beside it, and leaves out the defect's formation. The migration dipole is the saddle's less the mean over the lowest form's orientations, and a positive migration volume means that pressure raises the barrier. Under biaxial strain the crystal is a film on the named plane with a free face, and under uniaxial stress a bar along the named direction with free sides, both by linear elasticity. Slopes are for the printed orientation under each equivalent plane or direction. The series takes at each sign the one that lowers the energy most, as if the defect could turn, and does so for the form and the saddle separately, so it gives the easiest copy of this hop, which needn't be enough for long-range travel. The barrier's slopes hold only while a strain splits the lowest form's orientations by less than kT.", "notes": ["This charge needn't be the stable one at a given Fermi level."], "host_crystal": {"space_group": "Fm-3m", "a_b_c_Å": {"r²SCAN": [5.438, 5.438, 5.438], "HSE06": [5.468, 5.468, 5.468], "PBEsol": [5.42, 5.42, 5.42]}, "volume_per_atom_Å3": {"r²SCAN": 13.4, "HSE06": 13.62, "PBEsol": 13.27}, "bulk_modulus_GPa": {"r²SCAN": 89, "HSE06": 83, "PBEsol": 86}, "elastic_constants_in_r²SCAN_GPa": {"C11": 172, "C12": 48, "C44": 35}, "band_gap_eV": {"r²SCAN": 8.03, "HSE06": 9.34, "PBEsol": 7.24}, "gap_under_pressure_meV_per_GPa": {"r²SCAN": 67.1, "HSE06": 76.0, "PBEsol": 67.5}}, "lowest_form": {"charge": 1, "net_spin_μB": 0, "structure_in_r²SCAN": {"point_group_within_0.1_Å": "m-3m", "in_words": "One Cu lies between the sites, with 8 F at 2.29 to 2.30 Å and 6 Ca at 2.85 Å.", "nearest_atoms_Å": ["Cu 0.00 0.00 0.00", "F 1.32 -1.32 -1.32", "F -1.33 1.32 1.32", "F 1.32 1.33 -1.32", "F 1.32 -1.32 1.33", "F -1.33 -1.33 -1.33", "F 1.33 1.33 1.33", "F -1.33 1.32 -1.33", "F -1.32 -1.33 1.32", "Ca 2.85 0.00 0.00", "Ca 0.00 2.85 0.00", "Ca 0.00 0.00 -2.85", "Ca -2.85 0.00 0.00", "Ca 0.00 0.00 2.85", "Ca 0.00 -2.85 0.00"]}, "Bader_charges_and_volumes_in_r²SCAN": "Cu +0.77 e and 10.2 Å³; the perfect host's Ca +1.69 e and 11.3 Å³; the perfect host's F -0.85 e and 14.4 Å³", "elastic_dipole_eV": {"r²SCAN": [4.6, 4.6, 4.6, 0.0, 0.0, 0.0], "HSE06": [4.5, 4.5, 4.5, 0.0, 0.0, 0.0], "PBEsol": [4.5, 4.5, 4.5, 0.0, 0.0, 0.0]}, "relaxation_volume_Å3": {"r²SCAN": 8.3, "HSE06": 8.7, "PBEsol": 8.3}, "relaxation_volume_with_the_Fermi_level_at_the_conduction_band_Å3": {"r²SCAN": 19.0, "HSE06": 20.9, "PBEsol": 19.2}}, "saddle": {"charge": 1, "net_spin_μB": 0, "structure_in_r²SCAN": {"point_group_within_0.1_Å": "2/m", "in_words": "One Cu lies between the sites, with 2 F at 1.76 Å and 2 Ca at 2.50 Å. The host's other largest moves are Ca by 0.59 Å, Ca by 0.59 Å, F by 0.52 Å and F by 0.52 Å.", "nearest_atoms_Å": ["Cu 0.00 0.00 0.00", "F -1.72 -0.27 -0.27", "F 1.72 0.27 0.27", "Ca 0.09 1.77 1.77", "Ca -0.09 -1.77 -1.77"]}, "Bader_charges_and_volumes_in_r²SCAN": "Cu +0.72 e and 14.4 Å³", "elastic_dipole_eV": {"r²SCAN": [13.7, 11.8, 11.8, 5.9, 1.4, 1.4], "HSE06": [13.7, 11.9, 11.9, 6.2, 1.2, 1.2], "PBEsol": [13.4, 11.7, 11.7, 5.6, 1.1, 1.1]}, "relaxation_volume_Å3": {"r²SCAN": 22.3, "HSE06": 23.9, "PBEsol": 22.7}, "relaxation_volume_with_the_Fermi_level_at_the_conduction_band_Å3": {"r²SCAN": 33.1, "HSE06": 36.1, "PBEsol": 33.6}}, "hop": {"largest_moves_between_its_ends": "Cu by (0.0, 2.7, -2.7) Å", "barrier_eV": {"r²SCAN": 1.44, "HSE06": 1.39, "PBEsol": 1.3}, "migration_dipole_eV": {"r²SCAN": [9.1, 7.2, 7.2, 5.9, 1.4, 1.4], "HSE06": [9.1, 7.3, 7.3, 6.2, 1.2, 1.2], "PBEsol": [8.9, 7.2, 7.2, 5.6, 1.1, 1.1]}, "migration_volume_Å3": {"r²SCAN": 14.0, "HSE06": 15.2, "PBEsol": 14.4}, "slopes_of_the_barrier": {"meV_per_%_of_biaxial_strain": {"(0 0 1), (0 1 0)": {"r²SCAN": -122, "HSE06": -126, "PBEsol": -121}, "(1 0 0)": {"r²SCAN": -92, "HSE06": -99, "PBEsol": -93}}, "meV_per_%_of_strain_under_uniaxial_stress": {"[1 1 0], [1 0 1]": {"r²SCAN": -53, "HSE06": -51, "PBEsol": -48}, "[1 -1 0], [1 0 -1]": {"r²SCAN": -12, "HSE06": -15, "PBEsol": -15}, "[0 1 1]": {"r²SCAN": -111, "HSE06": -117, "PBEsol": -107}, "[0 1 -1]": {"r²SCAN": 62, "HSE06": 66, "PBEsol": 60}}}, "classical_rates_with_an_assumed_prefactor_of_1e13_per_s": {"at_400_°C": {"log10_of_hops_per_s": {"r²SCAN": 2.2, "HSE06": 2.6, "PBEsol": 3.2}, "factor_at_1_GPa_of_pressure": {"r²SCAN": 0.22, "HSE06": 0.2, "PBEsol": 0.21}, "range_of_the_methods_in_decades": 1.0}}}, "agreement_of_the_methods": "Each of the defect's volumes and slopes has 3 methods. Of the 11 that aren't close to zero, they agree on every sign, and their range is a median 8% of the largest size.", "series_in_r²SCAN": {"hydrostatic_pressure": {"volume_change_%": [-1.5, 0.0, 1.5], "pressure_GPa": [1.39, 0.0, -1.29], "lowest_form": {"mean_distance_from_Cu_to_its_8_nearest_F_Å": [2.287, 2.296, 2.305]}, "saddle": {"mean_distance_from_Cu_to_its_2_nearest_F_Å": [1.76, 1.761, 1.763]}, "barrier_eV": [1.555, 1.437, 1.32]}, "biaxial_strain_on_(0 0 1)_unless_another_is_named": {"strain_%": [-2.0, -1.0, 0.0, 1.0, 2.0], "stress_GPa": [-4.1, -1.99, 0.0, 1.87, 3.64], "volume_change_per_unit_strain": 1.44, "lowest_form": {"mean_distance_from_Cu_to_its_8_nearest_F_Å": [2.28, 2.288, 2.296, 2.304, 2.313]}, "saddle": {"plane": ["(1 0 0)", "(1 0 0)", null, "(0 0 1)", "(0 0 1)"], "mean_distance_from_Cu_to_its_2_nearest_F_Å": [1.758, 1.76, 1.761, 1.763, 1.766]}, "barrier_eV": [1.607, 1.525, 1.437, 1.311, 1.178]}, "uniaxial_stress_along_[1 1 0]_unless_another_is_named": {"strain_%": [-1.0, 0.0, 1.0], "stress_GPa": [-1.04, 0.0, 1.02], "volume_change_per_unit_strain": 0.38, "lowest_form": {"mean_distance_from_Cu_to_its_8_nearest_F_Å": [2.294, 2.296, 2.299]}, "saddle": {"direction": ["[0 1 -1]", null, "[0 1 1]"], "mean_distance_from_Cu_to_its_2_nearest_F_Å": [1.759, 1.761, 1.761]}, "barrier_eV": [1.377, 1.437, 1.329]}}, "run_times": ["r²SCAN relaxation and search for lower states of the perfect supercell, in the DFT code (120 atoms): 142 s on 8 vCPUs (AMD EPYC).", "r²SCAN relaxation and search for lower states, in the DFT code (121 atoms): 375 s on 8 vCPUs (Intel Xeon).", "r²SCAN relaxations and searches for lower states under strain of the perfect supercell, in the DFT code, 6 runs (120 atoms): 169 to 354 s each on 8 vCPUs (AMD EPYC).", "r²SCAN relaxations and searches for lower states under strain, in the DFT code (121 atoms): 925 s on 8 vCPUs (AMD EPYC).", "r²SCAN saddle search and search for lower states, in the DFT code (121 atoms): 1,074 s on 8 vCPUs (Intel Xeon).", "r²SCAN saddle searches and searches for lower states under strain, in the DFT code (121 atoms): 897 s on 8 vCPUs (AMD EPYC).", "HSE06 relaxation and search for lower states of the perfect supercell, in the DFT code (120 atoms): 22 s on one H200.", "HSE06 relaxation and search for lower states, in the DFT code (121 atoms): 28 s on one H200.", "HSE06 saddle search and search for lower states, in the DFT code (121 atoms): 24 s on one H100.", "PBEsol relaxation and search for lower states of the perfect supercell, in the DFT code (120 atoms): 75 s on 8 vCPUs (AMD EPYC).", "PBEsol relaxation and search for lower states, in the DFT code (121 atoms): 95 s on 8 vCPUs (Intel Xeon).", "PBEsol saddle search and search for lower states, in the DFT code (121 atoms): 96 s on 8 vCPUs (Intel Xeon)."]}